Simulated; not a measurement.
{"formula": "Cs2Ac2ZrSe6", "space_group": "C2/m", "property": "point defect", "of": {"defect": "Zr vacancy"}, "method": {"name": "r²SCAN+rVV10 supercell at one k-point, searched from several starting structures in PBEsol, corrected for its size, and set against HSE06's band edges", "program": "VASP 6.6.1, with our DFT code for the band edges and the permittivity, and pydefect 0.10.1 for the correction", "known_error": "This sort of defect wasn't checked systematically, but donors' levels deeper than 0.1 eV were 0.4 eV from measured ones on average, and anion vacancies' 0.6 eV, and localised holes were up to 0.8 eV too deep; formation energies were 0.5 eV off for Schottky and Frenkel pairs, nearly all in halides, and a like calculation of neutral oxygen vacancies was 0.8 eV off."}, "notes": ["Charges from +4 to −4 were calculated, in a supercell of 55 atoms whose images lie 12.9 Å apart. There, at one mean-value k-point, away from Γ, VASP relaxed 64 defect structures with PBEsol, and then, with r²SCAN+rVV10, the best at each charge that the defect held. A relaxation stops, often at its first step in the second functional, once it is predicted to gain under 4 meV more in the first or 8 meV in the second, and that gain is counted. One that runs out of steps may have up to 50 meV left. The size correction (after Kumagai and Oba) uses a static permittivity of 6.8 to 16.9 by axis.", "At a charge of −2 or above, the vacancy's holes can bond the anions around it in many ways. So further starting structures brought those anions together, or moved one towards the empty site. The most promising new structures, if any, were also relaxed in r²SCAN+rVV10, and count where it finds them clearly lower. A still lower one isn't ruled out.", "The remaining notes are on the crystal's structure and ground state.", "The gap in r²SCAN+rVV10 is typically 20 to 30% too narrow, by our tests.", "With spin–orbit coupling a gap in r²SCAN+rVV10 is usually too narrow, so it needn't be nearer the real one than the gap without."], "caution": "Some of these results are doubtful; see the notes after them.", "structure": {"cell": {"a": 7.598, "b": 12.943, "c": 8.81, "beta": 107.26}, "sites": [["Cs", "4g", 0, 0.174, 0], ["Ac", "4h", 0, 0.334, 0.5], ["Zr", "2c", 0, 0, 0.5], ["Se", "4i", 0.2288, 0, 0.3124], ["Se", "8j", 0.2149, 0.149, 0.6884]], "relaxed_in": "r²SCAN+rVV10", "starting_structure": "a calculated one from the Alexandria database"}, "values": {"host_band_gap_eV": 2.68, "stable_charges": [2, 0, -3, -4], "further_charges_may_be_stable": true, "transition_levels": [{"charges": "+2/0", "above_valence_band_eV": 0.89, "below_conduction_band_eV": 1.79}, {"charges": "0/-3", "above_valence_band_eV": 1.42, "below_conduction_band_eV": 1.26}, {"charges": "-3/-4", "above_valence_band_eV": 1.76, "below_conduction_band_eV": 0.92, "kind": "hole localised at the defect"}], "formation_energy_with_fermi_level_at_valence_band_top_eV": {"+4": 2.41, "+3": 2.46, "+2": 1.93, "+1": 2.83, "0": 3.71, "-1": 5.42, "-2": 6.57, "-3": 7.97, "-4": 9.73}, "formation_energy_with_fermi_level_in_mid_gap_eV": 3.71, "growth_for_these_energies": {"favours_the_defect": "most", "chemical_potentials_from_elements_at_0_K_eV": {"Zr": -4.08}, "in_equilibrium_with": ["the phases into which the crystal would decompose, in its place", "solid CsAcSe₂ from Alexandria", "solid Ac₂ZrSe₅ (structure by analogy)", "solid Cs₂ZrSe₃ from the Materials Project", "solid AcSe₂ (structure by analogy)"]}, "opposite_growth": {"chemical_potentials_from_elements_at_0_K_eV": {"Zr": -1.61}, "in_equilibrium_with": ["the phases into which the crystal would decompose, in its place", "solid CsAcSe₂ from Alexandria", "solid Ac₂ZrSe₅ (structure by analogy)", "solid Cs₂ZrSe₃ from the Materials Project", "solid CsZr₂Se₄ from our own calculations"], "adds_to_formation_energy_eV": 2.47}, "unpaired_electrons": {"+2": 0, "0": 0, "-3": 1, "-4": 0}, "capture_of_a_carrier": {"charge_before": -1, "captures": "hole", "zero_phonon_line_eV": 1.71, "relaxation_energy_eV": 1.36, "mean_phonon_energy_meV": null, "huang_rhys_factor": null, "classical_barrier_to_nonradiative_capture_eV": null, "emission_peak_if_radiative_eV": null, "emission_width_at_300_K_eV": null}}, "ground_state": {"method": "r²SCAN+rVV10", "program": "our DFT code", "energy_above_hull_meV_per_atom": 68, "magnetic_order": "none"}, "notes_on_the_results": {"notes": ["Aligned by the mean electrostatic potential, HSE06's valence-band top lies 0.27 eV below r²SCAN+rVV10's, and its conduction-band bottom 0.23 eV above r²SCAN+rVV10's, whose gap is 2.18 eV with the supercell's settings. These values leave out spin–orbit coupling, which narrows the ground state's gap by 0.14 eV. Unless it is said below, a deep level stays put while those edges move, so its depth changes by that edge's shift.", "The level (+2/0) takes more than one electron at once, but there the charge +1 lies 0.01 eV higher, so near that a negative U isn't shown. The level (0/−3) takes more than one electron at once (negative U), and there the charge −1 lies 0.29 eV higher and −2 lies 0.02 eV higher. At the level (−3/−4) the hole is localised on a single Se (one with 2 Ac and 2 Cs neighbours). Its energy is taken from the orbital that it empties, in the distorted cell with that orbital filled, since r²SCAN would spread it out, and moves with the valence-band top from r²SCAN to HSE06.", "At a charge of −4, its 6 nearest Se (at first 2.74 Å away) move by 0.5 to 0.8 Å outwards. At a charge of 0, one Se atom nearby moves 2.4 Å, into the empty site, and then has 4 Se at 2.59 to 2.94 Å. At a charge of +2, one Se atom nearby moves 3.1 Å, into the empty site, and then has 5 Se at 2.41 to 2.70 Å. At a charge of −3 the defect has the localised hole. 76% of its orbital is on one Se. The Se's 2 bonds to Ac, of 2.99 Å, lengthen by 0.17 Å, and its 2 bonds to Cs, of 3.48 Å, lengthen by 0.11 Å.", "At a charge of −2 it or the atoms near it can rearrange, but the best such structure that was found misses being stable by 0.02 eV where it comes nearest: its 6 nearest Se (at first 2.74 Å away) move by up to 0.8 Å outwards and 0.6 Å inwards, and two Se have formed a bond of 2.41 Å.", "These energies put the crystal 68 meV per atom above its competing phases of other formulas, so it is taken as level with them, which narrows the chemical potentials' range or fixes them.", "At a charge of −1 the defect can capture a hole from the valence-band top, which frees 1.71 eV. The atoms then rearrange, by 25.2 amu^½ Å in mass-weighted distance, and give 1.36 eV to phonons, so the emission peaks at 0.35 eV. Of that relaxation, 0.15 eV is the correction for the cell's size, mostly for the ions' polarisation beyond it. The motion and its forces are only those within the cell. An atom moves by 1.5 Å or more, so that distance is too long if a like site lies nearer. By the forces that set off that motion, the phonons' mean energy is 4 meV, and so the Huang–Rhys factor is 305. That makes the band 0.18 eV wide at half its height in the cold, and 0.63 eV at 300 K. The two states' parabolas cross 0.02 eV up, which is the classical barrier to capture without light. Any error in HSE06's gap passes into these energies. This capture is at the level (0/−1), 1.71 eV above the valence-band top and 0.97 eV below the conduction-band bottom. That isn't among the levels above, since the state at a charge of −1 misses being stable by 0.29 eV where it comes nearest. In that state, with one unpaired electron and 75% of the atoms' spin on four Se, one Se atom nearby moves 3.2 Å, into the empty site, and then has 1 Se at 2.39 Å. One pair of parabolas doesn't describe so long a move, so the phonons' energy, the Huang–Rhys factor and the barrier can't be trusted. By these energies so much of what the capture frees goes to phonons that it would hardly give light, so its peak and width are only for information. The hole is taken from its band's edge, though by this method it first traps itself in this crystal, by 0.20 eV, which would lower the zero-phonon line by as much. In our tests in GaN, this method's emission peaks were 0.15 to 0.9 eV too low.", "With the Fermi level at the conduction-band bottom, Ac on Zr's site and a distant vacancy of Ac together cost 1.7 eV less, so there this vacancy may turn into such a pair. By this method a hole also traps itself in the perfect crystal, by 0.20 eV, so no more than the rest of its depth binds it to the defect.", "With the Fermi level less than 0.25 eV below the conduction-band bottom its energy is below zero, so it would form until it had pushed the Fermi level back. No growth is in equilibrium with so unstable a crystal. Its own atoms' chemical potentials are on average 0.07 eV higher than those that are used, and one element's may be many times that, which would shift the formation energies, but not the levels.", "The size correction reaches 2.7 eV, so the energy at a charge of +4 and −4 is less sure. At a charge of 0 and +2 it has in effect become Se on Zr's site beside a vacancy of Se. No barrier to that change was calculated, so a plain vacancy may persist, with other levels. Only the nearest neighbours are listed, so longer bonds may be left out. HSE06 often makes so wide a gap too narrow, by a few tenths of an eV or, in the widest, by over 2 eV, so levels may lie further from one edge or both than is given, and one just inside the true gap may be missed. The edges' error also passes into the formation energies of charged states, and of those with a shallow or localised carrier."]}, "run_times": {"this_property": ["Our DFT code, r²SCAN single point, 2 runs (11 atoms): 26 s (3×3×3 k-mesh) and 26 s (100 k-points) on 4 vCPUs.", "Our DFT code, r²SCAN single point with band energies (11 atoms, 3×3×3 k-mesh, bands at 77 k-points): 9 s on 16 vCPUs (AMD EPYC).", "Our DFT code, r²SCAN single point with band energies, 2 runs (11 atoms): 16 s (3×3×3 k-mesh, bands at 10 k-points) and 47 s (48 k-points, bands at 4 k-points) on 4 vCPUs.", "Our DFT code, HSE06 single point with band energies (11 atoms, 3×3×3 k-mesh, bands at 3 k-points): 99 s on 32 vCPUs (AMD EPYC).", "Our DFT code, r²SCAN DFPT Γ-point phonons, permittivity and Born charges with their ground state (11 atoms, 45 k-points, 144-point k-mesh for the field's response in a reduced basis): 19 min on 16 vCPUs (Intel Xeon).", "pydefect, finite-size charge corrections, 72 runs: 2 to 3 s each on 4 vCPUs, summing to 2.5 min.", "Its runs, timed or not, include those on the perfect crystal, and any on an element, but not those behind its hull of competing phases."]}}